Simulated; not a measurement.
{"formula": "LaYO3", "space_group": "Imma", "property": "relaxed structure and formation energy", "method": {"name": "r²SCAN", "program": "dft", "known_error": "On oxides and halides in our tests, it missed measured formation enthalpies by 0.07 eV per atom and volumes by 1% on average. Its competing phases and elements may have used any of our builds. Put on one zero, their energies agreed within 0.13 meV per atom in nine of ten, but about one magnetic run in fifty ended in another state."}, "notes": ["A learned potential took the relaxation's first steps, and DFT finished it. No distortion of lower symmetry was looked for, except any that an order of spins or orbitals brings, so the crystal may be unstable against one.", "The hull is built from a list of measured and predicted phases of these elements, in the same method. Most of those were relaxed by a learned potential and then loosely by DFT, which in a few left the potential's cell as it was.", "In our tests the cohesive energies of 22 transition metals missed by 0.4 eV per atom on average, and a compound carries its elements' errors in proportion.", "A label such as O1 counts that element's sites, in the structure's order.", "The formation energy is relative to double hcp La, hcp Y (ferromagnetic in r²SCAN, unlike the real metal; the moments lower that metal by about 40 meV per Y atom) and O₂ molecules.", "The gap in r²SCAN is typically 20 to 30% too narrow, by our tests."], "values": {"formation_energy_eV_per_atom": -3.724, "energy_above_hull_meV_per_atom": 53, "cohesive_energy_eV_per_atom": 7.04, "band_gap_eV": 4.34, "gap_is_direct": true, "least_direct_gap_eV": 4.34, "density_g_per_cm3": 5.92, "volume_Å3_per_atom": 15.48, "magnetic_order": "none", "dimensions_of_bonding": 3, "is_polar": false, "nearest_neighbours_Å": {"Y–O": 2.23, "La–O": 2.32}, "neighbours": {"La": "7 O (1 at 2.32, 4 at 2.47 and 2 at 3.17 Å) [5 more O at 3.62 to 3.64 Å]", "Y": "6 O (4 at 2.23 and 2 at 2.32 Å) [YO₆ octahedron, angles 85 to 95°]", "O1": "3 La (1 at 2.32 and 2 at 3.17 Å) and 2 Y at 2.32 Å", "O2": "2 Y at 2.23 Å (143° apart) and 2 La at 2.47 Å"}, "shortest_distances_of_other_pairs_Å": {"La–Y": 3.53, "La–La": 3.98}, "lowest_mixture_of_other_formulas": [{"formula": "La2O3", "space_group": "P-3m1", "share_of_atoms": 0.5, "formation_energy_eV_per_atom": -3.683, "structure_is_from": "the Materials Project"}, {"formula": "Y2O3", "space_group": "Ia-3", "share_of_atoms": 0.5, "formation_energy_eV_per_atom": -3.871, "structure_is_from": "the Materials Project"}], "energy_above_that_mixture_meV_per_atom": 53}, "structure": {"cell": {"a": 6.009, "b": 8.673, "c": 5.939}, "sites": [["La", "4e", 0, 0.25, 0.47], ["Y", "4a", 0, 0, 0], ["O", "4e", 0, 0.25, 0.8606], ["O", "8g", 0.25, 0.0808, 0.25]], "relaxed_in": "r²SCAN", "before_relaxation": {"source": "a calculated one from the Alexandria database", "space_group": "Imma", "cell": {"a": 6.065, "b": 8.767, "c": 5.959}, "sites": [["La", "4e", 0, 0.25, 0.4668], ["Y", "4a", 0, 0, 0], ["O", "4e", 0, 0.25, 0.8558], ["O", "8g", 0.25, 0.0829, 0.25]]}}, "notes_on_the_results": {"notes": ["Through its 7 O, La shares edges with 4 La and 6 Y, and corners with 2 La and 2 Y. Through its 6 O, Y shares edges with 6 La, and corners with 2 La and 6 Y (Y–O–Y 138 to 143°).", "Another structure of this formula, one from the Materials Project in space group Pnma, lies 37 meV per atom below the crystal. That structure has a formation energy of −3.761 eV per atom and 15.3 Å³ per atom, and is listed with 20 atoms in its primitive cell. On its own mesh of k-points, that structure's gap is 5.0 eV in r²SCAN. The Materials Project or the COD lists a sample in that space group.", "No moments survive from a start with parallel spins.", "The band gap is direct, at Γ."]}, "run_times": {"relaxation_and_ground_state": ["The learned potential PET-MAD, first guess at the structure, which DFT may not use (10 atoms): 14 s on 4 vCPUs (AMD EPYC).", "r²SCAN single point, 2 runs (10 atoms): 9 s (245 k-points) and 10 s (72 k-points, spin-polarised) on 4 vCPUs (AMD EPYC).", "r²SCAN relaxation (10 atoms, 72 k-points, 6 steps): 8 s on 4 vCPUs (AMD EPYC).", "r²SCAN single point with band energies, 2 runs (10 atoms, 72 k-points): 7 s (bands at 4 k-points) and 14 s (bands at 92 k-points) on 4 vCPUs (AMD EPYC).", "Together these used 4.1 vCPU-minutes."]}}